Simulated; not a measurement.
{"formula": "La4Co3O10", "space_group": "P2_1/c", "property": "orbital make-up of the electronic states", "method": {"name": "r²SCAN+U (U = 2.3 eV on Co), with Löwdin's projections of the states", "program": "our DFT code", "known_error": "In our tests on eleven compounds of Cr to Ni, VASP's U, which acts on other orbitals than our DFT code's, gave the d states 1 to 9 points more of the valence edge, in one made the lowest empty state another band's, and moved the d states' centre up by up to 0.4 eV and the anion's p down by up to 0.6 in the five where those were compared, while another choice of orbitals often changes a share by 10 to 60% of itself."}, "notes": ["Our DFT code projects the states on free atoms' orbitals, made orthogonal by Löwdin's method, and our own script averages over energy, so counts and shares are approximate.", "A shell's centre is the mean energy of the middle 80% of its filled states, over all its element's atoms, and its marks are the means around their 10% and 90% points. Its count includes its share of the bonds, so a formally empty shell has one too.", "What a shell has below the lowest energy that is counted, as in the 2s bands of N, O and F, is left out, so its count can be short.", "Energies are from the Fermi level, and states are counted down to −12 eV. A shell may have gaps between its marks, so its centre is a mean and needn't be a level. Weight in a distant band can pull a mark far out, and the centre too.", "The U lowers the filled states of the shell that it acts on and raises the empty ones, so these figures depend on its size.", "Densities of states are of both spins, and are converged to about 5%, except beside narrow peaks and in dips. Those at the Fermi level are averaged over about 0.1 eV, so beside a steep edge they take in its tail.", "The rest of the states lies in shells that aren't named, such as most elements' outer s, or in no orbital, as between the atoms. Most metals' empty p shells aren't projected on, so their neighbours' counts and shares take in part of that weight.", "The d shell of La is wide enough to take in part of the neighbours' states, so its weight in the filled states and at the Fermi level can be too high.", "The f shell of La is empty in the free atom, so its count is mixed in from other states, and its weight in the filled states and at the Fermi level depends much on the projection.", "The remaining notes are on the crystal's structure and ground state.", "r²SCAN+U can choose the wrong magnetic order, or give one to a crystal that really has none."], "caution": "The crystal's structure or ground state is in some doubt; see the notes after the results.", "structure": {"cell": {"a": 28.476, "b": 5.483, "c": 5.396, "beta": 90.49}, "sites": [["La", "4e", 0.0673, 0.0023, 0.4806], ["La", "4e", 0.1997, 0.0101, 0.4985], ["La", "4e", 0.3005, 0.5116, 0.5019], ["La", "4e", 0.4327, -0.0001, 0.0197], ["Co", "2a", 0, 0, 0], ["Co", "2d", 0.5, 0, 0.5], ["Co", "4e", 0.1377, 0.5037, 0.4948], ["Co", "4e", 0.3617, 0.0016, 0.5054], ["O", "4e", 0.0102, 0.221, 0.7203], ["O", "4e", 0.0658, 0.5648, 0.5064], ["O", "4e", 0.1331, 0.2512, 0.244], ["O", "4e", 0.1468, 0.7505, 0.2457], ["O", "4e", 0.218, 0.0454, 0.9979], ["O", "4e", 0.2823, 0.5467, 1.0023], ["O", "4e", 0.3533, 0.2501, 0.7543], ["O", "4e", 0.3671, 0.751, 0.7565], ["O", "4e", 0.434, 0.0644, 0.4936], ["O", "4e", 0.4902, 0.717, 0.2835]], "relaxed_in": "r²SCAN+U (U = 2.3 eV on Co)", "starting_structure": "a calculated one from the Materials Project"}, "values": {"filled_shells": {"La 5d": {"electrons_per_atom": 1.2, "centre_eV": -3.71, "lower_mark_eV": -5.6, "upper_mark_eV": -1.8}, "La 4f": {"electrons_per_atom": 0.2, "centre_eV": -2.8, "lower_mark_eV": -5.0, "upper_mark_eV": -1.5}, "Co 3d": {"electrons_per_atom": 7.1, "centre_eV": -3.51, "lower_mark_eV": -6.0, "upper_mark_eV": -1.1}, "O 2p": {"electrons_per_atom": 4.9, "centre_eV": -3.35, "lower_mark_eV": -5.7, "upper_mark_eV": -1.5}}, "states_at_the_fermi_level_per_eV_per_atom": 0.07, "mean_states_per_eV_per_atom_in_ranges_from_the_fermi_level": {"−1.5 to 0 eV": 0.38, "−0.3 to 0 eV": 0.067, "0 to 0.3 eV": 0.061, "0 to 1.5 eV": 0.05}, "shares_at_the_fermi_level_percent": {"O 2p": 54, "Co 3d": 38, "La 5d": 1, "La 4f": 1, "the rest": 6}, "states_at_the_fermi_level_per_eV_per_atom_of_its_element": {"La 5d": 0.003, "La 4f": 0.003, "Co 3d": 0.15, "O 2p": 0.064}}, "ground_state": {"method": "r²SCAN+U", "program": "our DFT code", "energy_above_hull_meV_per_atom": 0, "magnetic_order": "ferromagnetic"}, "notes_on_the_results": {"notes": ["Within 1.5 eV of the Fermi level the density of states, per eV and atom and averaged over about 0.1 eV, is highest (0.91) at the lower end of that range. Within 1.5 eV of the Fermi level it is lowest (0.027) at +0.90 eV.", "The remaining notes are on the crystal's structure and ground state.", "The electrons with a U may settle in several states, and this is the lowest that a search found in this cell.", "The crystal comes out as a metal with its U, which suits insulators: a U favours moments, and an order of charges or orbitals that would open a gap can be missed."]}, "run_times": {"this_property": ["Our DFT code, r²SCAN+U single point with density of states (68 atoms, 147 k-points, 432-point k-mesh for the density of states, spin-polarised): 28 min on 32 vCPUs (AMD EPYC)."]}}